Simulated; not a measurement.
{"formula": "Sc4Ir2CuZn", "space_group": "R-3m", "property": "relaxed structure and formation energy", "method": {"name": "r²SCAN", "program": "dft", "known_error": "On alloys and other crystals with few anions or none in our tests, it missed measured formation enthalpies by 0.05 eV per atom and volumes by 1.5% on average. Its competing phases and elements may have used any of our builds. Put on one zero, their energies agreed within 0.13 meV per atom in nine of ten, but about one magnetic run in fifty ended in another state."}, "notes": ["A learned potential took the relaxation's first steps, and DFT finished it. No distortion of lower symmetry was looked for, except any that an order of spins or orbitals brings, so the crystal may be unstable against one.", "The values with spin–orbit coupling rest on a further run, with no atom moved. All the others leave it out.", "The hull is built from a list of measured and predicted phases of these elements, in the same method. Most of those were relaxed by a learned potential and then loosely by DFT, which in a few left the potential's cell as it was.", "In our tests the cohesive energies of 22 transition metals missed by 0.4 eV per atom on average, and a compound carries its elements' errors in proportion.", "The states at the Fermi level are averaged over about 0.1 eV.", "A label such as Sc1 counts that element's sites, in the structure's order.", "The formation energy is relative to hcp Sc (ferromagnetic in r²SCAN, unlike the real metal; the moments lower that metal by about 40 meV per Sc atom), fcc Ir, fcc Cu and hcp Zn.", "Our list of phases has no other structure of this formula, so none was compared."], "values": {"formation_energy_eV_per_atom": -0.758, "energy_above_hull_meV_per_atom": 7, "cohesive_energy_eV_per_atom": 5.22, "band_gap_eV": 0.0, "states_at_fermi_level_per_eV_per_atom": 0.6, "unenhanced_sommerfeld_coefficient_mJ_per_K2_per_mol_of_atoms": 1.42, "density_g_per_cm3": 8.45, "volume_Å3_per_atom": 17.03, "magnetic_order": "none", "formation_energy_with_spin_orbit_eV_per_atom": -0.753, "band_gap_with_spin_orbit_eV": 0.0, "states_at_fermi_level_with_spin_orbit_per_eV_per_atom": 0.62, "dimensions_of_bonding": 3, "is_polar": false, "nearest_neighbours_Å": {"Sc–Cu": 2.77, "Sc–Ir": 2.79, "Sc–Zn": 2.82}, "neighbours": {"Sc1": "1 Cu at 2.77 Å, 4 Ir (3 at 2.79 and 1 at 2.83 Å), 3 Zn at 2.82 Å and 6 Sc (3 at 3.24 and 3 at 3.28 Å)", "Sc2": "4 Ir (1 at 2.79 and 3 at 2.82 Å), 3 Cu at 2.80 Å, 1 Zn at 2.84 Å and 6 Sc (3 at 3.20 and 3 at 3.24 Å)", "Ir": "8 Sc (4 at 2.79, 3 at 2.82 and 1 at 2.83 Å), 3 Zn at 3.23 Å and 3 Cu at 3.25 Å", "Cu": "8 Sc (2 at 2.77 and 6 at 2.80 Å) and 6 Ir at 3.25 Å", "Zn": "8 Sc (6 at 2.82 and 2 at 2.84 Å) and 6 Ir at 3.23 Å"}, "lowest_mixture_of_other_formulas": [{"formula": "Sc2IrCu", "space_group": "Fm-3m", "share_of_atoms": 0.5, "formation_energy_eV_per_atom": -0.741, "structure_is_from": "the Materials Project"}, {"formula": "Sc4Ir3Zn", "space_group": "R-3m", "share_of_atoms": 0.286, "formation_energy_eV_per_atom": -0.968, "structure_is_by_analogy": true}, {"formula": "Sc6IrZn5", "space_group": "Cmmm", "share_of_atoms": 0.214, "formation_energy_eV_per_atom": -0.55, "structure_is_from": "Alexandria"}], "energy_above_that_mixture_meV_per_atom": 7}, "structure": {"cell": {"a": 4.585, "c": 22.451}, "sites": [["Sc", "6c", 0, 0, 0.1234], ["Sc", "6c", 0, 0, 0.3735], ["Ir", "6c", 0, 0, 0.2494], ["Cu", "3a", 0, 0, 0], ["Zn", "3b", 0, 0, 0.5]], "relaxed_in": "r²SCAN", "before_relaxation": {"source": "a calculated one from the Alexandria database", "space_group": "R-3m", "cell": {"a": 4.61, "c": 22.656}, "sites": [["Sc", "6c", 0, 0, 0.1233], ["Sc", "6c", 0, 0, 0.3736], ["Ir", "6c", 0, 0, 0.2495], ["Cu", "3a", 0, 0, 0], ["Zn", "3b", 0, 0, 0.5]]}}, "notes_on_the_results": {"notes": ["No lower state came from starting with parallel or opposed spins."]}, "run_times": {"relaxation_and_ground_state": ["The learned potential PET-MAD, first guess at the structure, which DFT may not use (8 atoms): 10 s on 4 vCPUs (AMD EPYC).", "r²SCAN single point, 17 runs: from 8 s (8 atoms, 256 k-points, light settings) to 24 s (16 atoms, 128 k-points, spin-polarised, light settings) on 4 vCPUs (AMD EPYC), summing to 4.2 min.", "r²SCAN relaxation (8 atoms, 256 k-points, 4 steps): 15 s on 4 vCPUs (AMD EPYC).", "r²SCAN single point with band energies (8 atoms, 392 k-points, bands at 154 k-points): 23 s on 4 vCPUs (AMD EPYC).", "r²SCAN single point with density of states (8 atoms, 196 k-points, 1,568-point k-mesh for the density of states): 15 s on 4 vCPUs (AMD EPYC).", "r²SCAN+SOC single point with density of states (8 atoms, 196 k-points, 1,568-point k-mesh for the density of states): 20 s on 16 vCPUs (AMD EPYC).", "Together these used 26 vCPU-minutes."]}}